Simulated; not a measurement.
{"material": "amorphous La₀.₇Zn₀.₃O₁.₃₅ on 4H-SiC", "family": "amorphous insulators on GaN and silicon carbide", "design": {"channel": "4H-SiC", "host": "La", "guest": "Zn", "share": 0.3, "nitrogen": 0}, "what": "one periodic stack of amorphous La₀.₇Zn₀.₃O₁.₃₅ and 4H-SiC(0001), with two interfaces", "formula": "La28Zn12C120H24O66Si120", "method": "Quenched from the melt with the learned potential PET-MAD, and partly relaxed in r²SCAN with the channel's inner planes held. The barriers use this stack's line-up, HSE06 edges for the channel, and dielectric-dependent PBE0 edges for the vibrating glass. The channel is two mirrored halves, whose backs are capped with hydrogen and face each other across a gap.", "check_against_measurements": {"summary": "Barriers for holes were compared with 18 photoemission values from three groups, mostly of simple oxides on GaN. A change of insulator within one group's values was 0.63 eV off, against 1.03 eV for predicting no change, but among the metal oxides alone it was hardly better than predicting no change. Barriers for electrons failed the same check (1.6 eV off, no better than no change), and oxynitrides, the interface's own dipole and the other properties are unchecked.", "properties": {"barrier for holes": {"bar": "missed, with an error in a change of 0.63 eV, where 0.5 was allowed and predicting no change gives 1.03", "least_change_taken_as_resolved": "0.65 eV"}}, "failed": {"barrier for electrons": "an error in a change of 1.63 eV, against a bar of 0.50 and 1.60 for predicting no change"}}, "known_limit": "Against 12 measured cases on GaN and SiC, ten of this method's conduction edges were within about 0.8 eV, as often high as low. MgO's was about 3 eV too low, and that of an oxide of Al and Ti 1.5 eV too high. So a change in the barrier for electrons between insulators was no better than predicting none.", "caveats": ["By our own rule, a cell is partly crystallised if its cations' strongest Bragg peak is over half a perfect crystal's. Glassy ones have 0.15 to 0.4 of it, and some lie between.", "The hybrid's gaps of these glasses can miss those of real films by about 2 eV either way. Silica's is 9.9 eV against a measured 8.9 (Afanas'ev and Stesmans, 2000), and MgO's barriers on GaN are 2.3 eV for holes and 0.1 for electrons, against a measured 1.2 and 2.8 (Supardan and colleagues, 2019)."], "quench_ps": 13.8, "partly_crystallised": false, "strongest_bragg_peak_of_the_cations": 0.383, "barriers_ev": {"electrons": -0.574, "holes": 2.277}, "r2scan_gap_at_one_k_point_ev": 1.993, "largest_force_left_ev_angstrom": 0.051, "structure_from_learned_potential": {"lattice_angstrom": [[9.228, 5.328, 0.0], [-9.228, 5.328, 0.0], [0.0, 0.0, 46.824]], "sites_fractional": [["Si", 0.0043, 0.5004, 0.5865], ["Si", 0.1664, 0.8335, 0.587], ["Si", 0.9955, 0.0011, 0.5846], ["Si", 0.1672, 0.333, 0.5862], ["Si", 0.3358, 0.6721, 0.5829], ["Si", 0.3345, 0.1685, 0.5853], ["Si", 0.501, 0.5041, 0.5868], ["Si", 0.6664, 0.8364, 0.5849], ["Si", 0.5, 0.0045, 0.5839], ["Si", 0.668, 0.3365, 0.587], ["Si", 0.8338, 0.668, 0.5865], ["Si", 0.8296, 0.1687, 0.5861], ["C", 0.1662, 0.6687, 0.572], ["C", 0.3312, 0.0004, 0.572], ["C", 0.1666, 0.1672, 0.5722], ["C", 0.3334, 0.5011, 0.5723], ["C", 0.5023, 0.8381, 0.5708], ["C", 0.5012, 0.3366, 0.573], ["C", 0.6675, 0.6688, 0.5725], ["C", 0.8313, 0.0029, 0.5718], ["C", 0.6666, 0.1711, 0.5717], ["C", 0.8358, 0.5016, 0.5732], ["C", 0.9999, 0.8345, 0.5727], ["C", 0.0003, 0.3327, 0.5726], ["Si", 0.1659, 0.6671, 0.5316], ["Si", 0.3324, 0.9998, 0.5316], ["Si", 0.1667, 0.1668, 0.5316], ["Si", 0.3333, 0.4996, 0.5317], ["Si", 0.5007, 0.8343, 0.5309], ["Si", 0.5004, 0.334, 0.5321], ["Si", 0.6668, 0.6668, 0.5319], ["Si", 0.8328, 0.0006, 0.5315], ["Si", 0.6669, 0.1679, 0.5316], ["Si", 0.8337, 0.5001, 0.5322], ["Si", 0.0, 0.8332, 0.532], ["Si", 1.0, 0.3332, 0.532], ["C", 0.1667, 0.5, 0.5182], ["C", 0.3333, 0.8333, 0.5182], ["C", 0.1667, 1.0, 0.5182], ["C", 0.3333, 0.3333, 0.5182], ["C", 0.5, 0.6667, 0.5182], ["C", 0.5, 0.1667, 0.5182], ["C", 0.6667, 0.5, 0.5182], ["C", 0.8333, 0.8333, 0.5182], ["C", 0.6667, 1.0, 0.5182], ["C", 0.8333, 0.3333, 0.5182], ["C", 0.0, 0.6667, 0.5182], ["C", 0.0, 0.1667, 0.5182], ["Si", 0.1667, 0.5, 0.4777], ["Si", 0.3333, 0.8333, 0.4777], ["Si", 0.1667, 1.0, 0.4777], ["Si", 0.3333, 0.3333, 0.4777], ["Si", 0.5, 0.6667, 0.4777], ["Si", 0.5, 0.1667, 0.4777], ["Si", 0.6667, 0.5, 0.4777], ["Si", 0.8333, 0.8333, 0.4777], ["Si", 0.6667, 1.0, 0.4777], ["Si", 0.8333, 0.3333, 0.4777], ["Si", 0.0, 0.6667, 0.4777], ["Si", 0.0, 0.1667, 0.4777], ["C", 0.1667, 0.6667, 0.4642], ["C", 0.3333, 0.0, 0.4642], ["C", 0.1667, 0.1667, 0.4642], ["C", 0.3333, 0.5, 0.4642], ["C", 0.5, 0.8333, 0.4642], ["C", 0.5, 0.3333, 0.4642], ["C", 0.6667, 0.6667, 0.4642], ["C", 0.8333, 0.0, 0.4642], ["C", 0.6667, 0.1667, 0.4642], ["C", 0.8333, 0.5, 0.4642], ["C", 0.0, 0.8333, 0.4642], ["C", 0.0, 0.3333, 0.4642], ["Si", 0.1667, 0.6667, 0.4239], ["Si", 0.3333, 0.0, 0.4239], ["Si", 0.1667, 0.1667, 0.4239], ["Si", 0.3333, 0.5, 0.4239], ["Si", 0.5, 0.8333, 0.4239], ["Si", 0.5, 0.3333, 0.4239], ["Si", 0.6667, 0.6667, 0.4239], ["Si", 0.8333, 0.0, 0.4239], ["Si", 0.6667, 0.1667, 0.4239], ["Si", 0.8333, 0.5, 0.4239], ["Si", 0.0, 0.8333, 0.4239], ["Si", 0.0, 0.3333, 0.4239], ["C", 1.0, 0.5, 0.4106], ["C", 0.1667, 0.8333, 0.4106], ["C", 0.0, 0.0, 0.4106], ["C", 0.1667, 0.3333, 0.4106], ["C", 0.3333, 0.6667, 0.4106], ["C", 0.3333, 0.1667, 0.4106], ["C", 0.5, 0.5, 0.4106], ["C", 0.6667, 0.8333, 0.4106], ["C", 0.5, 1.0, 0.4106], ["C", 0.6667, 0.3333, 0.4106], ["C", 0.8333, 0.6667, 0.4106], ["C", 0.8333, 0.1667, 0.4106], ["Si", 1.0, 0.5, 0.3702], ["Si", 0.1667, 0.8333, 0.3702], ["Si", 0.0, 0.0, 0.3702], ["Si", 0.1667, 0.3333, 0.3702], ["Si", 0.3333, 0.6667, 0.3702], ["Si", 0.3333, 0.1667, 0.3702], ["Si", 0.5, 0.5, 0.3702], ["Si", 0.6667, 0.8333, 0.3702], ["Si", 0.5, 1.0, 0.3702], ["Si", 0.6667, 0.3333, 0.3702], ["Si", 0.8333, 0.6667, 0.3702], ["Si", 0.8333, 0.1667, 0.3702], ["C", 0.1667, 0.6667, 0.3567], ["C", 0.3333, 0.0, 0.3567], ["C", 0.1667, 0.1667, 0.3567], ["C", 0.3333, 0.5, 0.3567], ["C", 0.5, 0.8333, 0.3567], ["C", 0.5, 0.3333, 0.3567], ["C", 0.6667, 0.6667, 0.3567], ["C", 0.8333, 0.0, 0.3567], ["C", 0.6667, 0.1667, 0.3567], ["C", 0.8333, 0.5, 0.3567], ["C", 0.0, 0.8333, 0.3567], ["C", 0.0, 0.3333, 0.3567], ["H", 0.1667, 0.6667, 0.3339], ["H", 0.3333, 0.0, 0.3339], ["H", 0.1667, 0.1667, 0.3339], ["H", 0.3333, 0.5, 0.3339], ["H", 0.5, 0.8333, 0.3339], ["H", 0.5, 0.3333, 0.3339], ["H", 0.6667, 0.6667, 0.3339], ["H", 0.8333, 0.0, 0.3339], ["H", 0.6667, 0.1667, 0.3339], ["H", 0.8333, 0.5, 0.3339], ["H", 0.0, 0.8333, 0.3339], ["H", 0.0, 0.3333, 0.3339], ["Si", 0.0043, 0.5054, 0.9997], ["Si", 0.1623, 0.8341, 0.0], ["Si", 0.9937, 0.9949, 0.001], ["Si", 0.1652, 0.3318, 0.9982], ["Si", 0.3344, 0.667, 0.0001], ["Si", 0.3304, 0.1663, 0.9995], ["Si", 0.5014, 0.5011, 0.9991], ["Si", 0.6657, 0.8355, 0.0006], ["Si", 0.4994, 0.0018, 0.9998], ["Si", 0.6714, 0.3342, 0.0001], ["Si", 0.8312, 0.6681, 0.9987], ["Si", 0.8344, 0.1669, 1.0], ["C", 0.1687, 0.6696, 0.0133], ["C", 0.3322, 0.0006, 0.0128], ["C", 0.1639, 0.1657, 0.0129], ["C", 0.3327, 0.4985, 0.0124], ["C", 0.4989, 0.835, 0.0134], ["C", 0.5013, 0.3333, 0.0124], ["C", 0.6656, 0.6679, 0.0131], ["C", 0.8311, 0.001, 0.0141], ["C", 0.667, 0.1662, 0.0132], ["C", 0.8352, 0.5027, 0.0128], ["C", 0.997, 0.8308, 0.0139], ["C", 0.0007, 0.3352, 0.0125], ["Si", 0.167, 0.6672, 0.0537], ["Si", 0.3331, 0.0001, 0.0535], ["Si", 0.1663, 0.1668, 0.0534], ["Si", 0.3331, 0.4995, 0.0533], ["Si", 0.4997, 0.8337, 0.0538], ["Si", 0.5002, 0.3334, 0.0533], ["Si", 0.6666, 0.6668, 0.0536], ["Si", 0.8328, 0.0003, 0.0541], ["Si", 0.6666, 0.1664, 0.0538], ["Si", 0.8338, 0.5008, 0.0535], ["Si", 0.9993, 0.8325, 0.0539], ["Si", 0.0003, 0.3336, 0.0534], ["C", 0.1667, 0.5, 0.0671], ["C", 0.3333, 0.8333, 0.0671], ["C", 0.1667, 1.0, 0.0671], ["C", 0.3333, 0.3333, 0.0671], ["C", 0.5, 0.6667, 0.0671], ["C", 0.5, 0.1667, 0.0671], ["C", 0.6667, 0.5, 0.0671], ["C", 0.8333, 0.8333, 0.0671], ["C", 0.6667, 1.0, 0.0671], ["C", 0.8333, 0.3333, 0.0671], ["C", 0.0, 0.6667, 0.0671], ["C", 0.0, 0.1667, 0.0671], ["Si", 0.1667, 0.5, 0.1075], ["Si", 0.3333, 0.8333, 0.1075], ["Si", 0.1667, 1.0, 0.1075], ["Si", 0.3333, 0.3333, 0.1075], ["Si", 0.5, 0.6667, 0.1075], ["Si", 0.5, 0.1667, 0.1075], ["Si", 0.6667, 0.5, 0.1075], ["Si", 0.8333, 0.8333, 0.1075], ["Si", 0.6667, 1.0, 0.1075], ["Si", 0.8333, 0.3333, 0.1075], ["Si", 0.0, 0.6667, 0.1075], ["Si", 0.0, 0.1667, 0.1075], ["C", 0.1667, 0.6667, 0.121], ["C", 0.3333, 0.0, 0.121], ["C", 0.1667, 0.1667, 0.121], ["C", 0.3333, 0.5, 0.121], ["C", 0.5, 0.8333, 0.121], ["C", 0.5, 0.3333, 0.121], ["C", 0.6667, 0.6667, 0.121], ["C", 0.8333, 0.0, 0.121], ["C", 0.6667, 0.1667, 0.121], ["C", 0.8333, 0.5, 0.121], ["C", 0.0, 0.8333, 0.121], ["C", 0.0, 0.3333, 0.121], ["Si", 0.1667, 0.6667, 0.1613], ["Si", 0.3333, 0.0, 0.1613], ["Si", 0.1667, 0.1667, 0.1613], ["Si", 0.3333, 0.5, 0.1613], ["Si", 0.5, 0.8333, 0.1613], ["Si", 0.5, 0.3333, 0.1613], ["Si", 0.6667, 0.6667, 0.1613], ["Si", 0.8333, 0.0, 0.1613], ["Si", 0.6667, 0.1667, 0.1613], ["Si", 0.8333, 0.5, 0.1613], ["Si", 0.0, 0.8333, 0.1613], ["Si", 0.0, 0.3333, 0.1613], ["C", 1.0, 0.5, 0.1746], ["C", 0.1667, 0.8333, 0.1746], ["C", 0.0, 0.0, 0.1746], ["C", 0.1667, 0.3333, 0.1746], ["C", 0.3333, 0.6667, 0.1746], ["C", 0.3333, 0.1667, 0.1746], ["C", 0.5, 0.5, 0.1746], ["C", 0.6667, 0.8333, 0.1746], ["C", 0.5, 1.0, 0.1746], ["C", 0.6667, 0.3333, 0.1746], ["C", 0.8333, 0.6667, 0.1746], ["C", 0.8333, 0.1667, 0.1746], ["Si", 1.0, 0.5, 0.2151], ["Si", 0.1667, 0.8333, 0.2151], ["Si", 0.0, 0.0, 0.2151], ["Si", 0.1667, 0.3333, 0.2151], ["Si", 0.3333, 0.6667, 0.2151], ["Si", 0.3333, 0.1667, 0.2151], ["Si", 0.5, 0.5, 0.2151], ["Si", 0.6667, 0.8333, 0.2151], ["Si", 0.5, 1.0, 0.2151], ["Si", 0.6667, 0.3333, 0.2151], ["Si", 0.8333, 0.6667, 0.2151], ["Si", 0.8333, 0.1667, 0.2151], ["C", 0.1667, 0.6667, 0.2286], ["C", 0.3333, 0.0, 0.2286], ["C", 0.1667, 0.1667, 0.2286], ["C", 0.3333, 0.5, 0.2286], ["C", 0.5, 0.8333, 0.2286], ["C", 0.5, 0.3333, 0.2286], ["C", 0.6667, 0.6667, 0.2286], ["C", 0.8333, 0.0, 0.2286], ["C", 0.6667, 0.1667, 0.2286], ["C", 0.8333, 0.5, 0.2286], ["C", 0.0, 0.8333, 0.2286], ["C", 0.0, 0.3333, 0.2286], ["H", 0.1667, 0.6667, 0.2514], ["H", 0.3333, 0.0, 0.2514], ["H", 0.1667, 0.1667, 0.2514], ["H", 0.3333, 0.5, 0.2514], ["H", 0.5, 0.8333, 0.2514], ["H", 0.5, 0.3333, 0.2514], ["H", 0.6667, 0.6667, 0.2514], ["H", 0.8333, 0.0, 0.2514], ["H", 0.6667, 0.1667, 0.2514], ["H", 0.8333, 0.5, 0.2514], ["H", 0.0, 0.8333, 0.2514], ["H", 0.0, 0.3333, 0.2514], ["O", 0.0745, 0.2059, 0.8848], ["O", 0.3793, 0.3616, 0.8468], ["O", 0.4641, 0.8877, 0.6756], ["O", 0.4697, 0.6155, 0.6777], ["O", 0.8012, 0.9598, 0.6833], ["O", 0.4863, 0.8858, 0.8494], ["O", 0.6845, 0.331, 0.9648], ["O", 0.6215, 0.2329, 0.8795], ["Zn", 0.3018, 0.872, 0.8248], ["Zn", 0.6482, 0.8737, 0.8694], ["O", 0.1148, 0.1195, 0.8058], ["La", 0.4948, 0.5692, 0.7601], ["Zn", 0.7314, 0.7684, 0.8191], ["O", 0.2058, 0.8829, 0.7315], ["O", 0.3322, 0.1659, 0.6207], ["La", 0.0381, 0.9969, 0.8575], ["La", 0.98, 0.6841, 0.9269], ["O", 0.1197, 0.6189, 0.6813], ["La", 0.5119, 0.3201, 0.9337], ["O", 0.243, 0.686, 0.8097], ["O", 0.9736, 0.9764, 0.967], ["La", 0.2394, 0.5333, 0.6528], ["O", 0.8332, 0.2815, 0.6888], ["O", 0.0621, 0.2672, 0.7456], ["Zn", 0.1511, 0.9996, 0.6348], ["La", 0.4091, 0.3347, 0.658], ["O", 0.1342, 0.0442, 0.6753], ["La", 0.2441, 0.8847, 0.6838], ["O", 0.7091, 0.5365, 0.75], ["La", 0.8876, 0.5375, 0.6562], ["La", 0.3884, 0.6102, 0.8331], ["O", 0.4009, 0.4836, 0.9068], ["La", 0.6129, 0.3241, 0.7229], ["O", 0.2537, 0.9866, 0.8479], ["O", 0.8843, 0.7789, 0.796], ["La", 0.6369, 0.6839, 0.9297], ["O", 0.3254, 0.1677, 0.9645], ["La", 0.6531, 0.0345, 0.8084], ["La", 0.8398, 0.2219, 0.8761], ["O", 0.5584, 0.872, 0.7387], ["La", 0.1996, 0.1788, 0.7232], ["O", 0.3454, 0.6885, 0.6175], ["O", 0.8331, 0.1662, 0.9644], ["La", 0.9442, 0.7325, 0.7423], ["O", 0.5605, 0.7462, 0.7986], ["Zn", 0.8553, 0.3414, 0.9463], ["La", 0.3155, 0.7928, 0.7626], ["La", 0.6255, 0.1608, 0.6563], ["O", 0.4373, 0.1578, 0.6875], ["O", 0.014, 0.5149, 0.9645], ["La", 0.0559, 0.2943, 0.7941], ["O", 0.661, 0.8386, 0.6202], ["O", 0.0295, 0.5773, 0.7576], ["O", 0.8383, 0.0642, 0.7801], ["O", 0.2499, 0.7594, 0.9116], ["O", 0.3202, 0.4431, 0.7942], ["O", 0.7359, 0.2569, 0.757], ["La", 0.9725, 0.16, 0.6546], ["O", 0.5085, 0.503, 0.964], ["O", 0.6174, 0.4052, 0.814], ["O", 0.7174, 0.5424, 0.9094], ["O", 0.5012, 0.0084, 0.6188], ["Zn", 0.4697, 0.7528, 0.7049], ["Zn", 0.5004, 0.8467, 0.6375], ["O", 0.9953, 0.8855, 0.9016], ["La", 0.6151, 0.4481, 0.8631], ["O", 0.0201, 0.5001, 0.6214], ["O", 0.8132, 0.9955, 0.8441], ["O", 0.8242, 0.6687, 0.9637], ["Zn", 0.3258, 0.8376, 0.9486], ["La", 0.2043, 0.5073, 0.9282], ["Zn", 0.6711, 0.0054, 0.9448], ["O", 0.1795, 0.3272, 0.6863], ["O", 0.5013, 0.5098, 0.6219], ["La", 0.373, 0.2252, 0.8036], ["O", 0.1615, 0.3288, 0.9629], ["La", 0.071, 0.4552, 0.7201], ["O", 0.6619, 0.841, 0.9656], ["Zn", 0.9551, 0.9725, 0.7823], ["O", 0.8312, 0.666, 0.6216], ["O", 0.4091, 0.3043, 0.7499], ["Zn", 0.9477, 0.9183, 0.6943], ["Zn", 0.286, 0.3109, 0.8829], ["O", 0.17, 0.3286, 0.6216], ["O", 0.917, 0.7292, 0.6901], ["O", 0.6692, 0.3364, 0.6222], ["La", 0.4065, 0.9977, 0.8854], ["O", 0.646, 0.4503, 0.6773], ["O", 0.8556, 0.2882, 0.8229], ["La", 0.7837, 0.0682, 0.7315], ["O", 0.4242, 0.0125, 0.7941], ["O", 0.1646, 0.8363, 0.6225], ["La", 0.1134, 0.1022, 0.9328], ["O", 0.6725, 0.9869, 0.9038], ["O", 0.3175, 0.6033, 0.7345], ["La", 0.8165, 0.4454, 0.7898], ["O", 0.6336, 0.6889, 0.8564], ["O", 0.3254, 0.162, 0.9022], ["O", 0.9687, 0.9693, 0.7368], ["O", 0.8199, 0.1686, 0.6212], ["O", 0.9515, 0.4075, 0.9097], ["O", 0.5, 0.002, 0.9637], ["La", 0.6935, 0.7082, 0.657], ["O", 0.3368, 0.6703, 0.9649], ["O", 0.9868, 0.004, 0.6197], ["O", 0.1553, 0.8333, 0.9649]]}, "structure_after_r2scan": {"lattice_angstrom": [[9.228, 5.328, 0.0], [-9.228, 5.328, 0.0], [0.0, 0.0, 46.824]], "sites_fractional": [["Si", 0.0049, 0.498, 0.5858], ["Si", 0.1661, 0.8304, 0.5868], ["Si", 0.9965, 0.9988, 0.5846], ["Si", 0.1664, 0.3316, 0.5861], ["Si", 0.333, 0.6679, 0.5826], ["Si", 0.3338, 0.1674, 0.5851], ["Si", 0.5001, 0.5025, 0.5867], ["Si", 0.6669, 0.8355, 0.5842], ["Si", 0.4994, 0.0032, 0.5844], ["Si", 0.6667, 0.3342, 0.5868], ["Si", 0.8338, 0.6664, 0.5861], ["Si", 0.8318, 0.1677, 0.5861], ["C", 0.1657, 0.6669, 0.5715], ["C", 0.3313, 0.9992, 0.5722], ["C", 0.1662, 0.1657, 0.5721], ["C", 0.333, 0.4991, 0.5721], ["C", 0.5009, 0.8363, 0.571], ["C", 0.5008, 0.3355, 0.5729], ["C", 0.6671, 0.6672, 0.5725], ["C", 0.8325, 0.0018, 0.5718], ["C", 0.6668, 0.169, 0.5722], ["C", 0.8352, 0.4996, 0.5733], ["C", 0.0001, 0.8326, 0.5726], ["C", 0.0002, 0.3309, 0.5721], ["Si", 0.1658, 0.6669, 0.5314], ["Si", 0.3324, 0.9995, 0.5317], ["Si", 0.1665, 0.1666, 0.5317], ["Si", 0.3331, 0.499, 0.5317], ["Si", 0.5004, 0.8342, 0.5311], ["Si", 0.5003, 0.3339, 0.5321], ["Si", 0.6666, 0.6664, 0.5318], ["Si", 0.8332, 0.0006, 0.5315], ["Si", 0.667, 0.1675, 0.5317], ["Si", 0.8336, 0.4997, 0.5322], ["Si", 0.0001, 0.8329, 0.5319], ["Si", 0.9999, 0.3326, 0.5318], ["C", 0.1667, 0.5, 0.5182], ["C", 0.3333, 0.8333, 0.5182], ["C", 0.1667, 1.0, 0.5182], ["C", 0.3333, 0.3333, 0.5182], ["C", 0.5, 0.6667, 0.5182], ["C", 0.5, 0.1667, 0.5182], ["C", 0.6667, 0.5, 0.5182], ["C", 0.8333, 0.8333, 0.5182], ["C", 0.6667, 1.0, 0.5182], ["C", 0.8333, 0.3333, 0.5182], ["C", 0.0, 0.6667, 0.5182], ["C", 0.0, 0.1667, 0.5182], ["Si", 0.1667, 0.5, 0.4777], ["Si", 0.3333, 0.8333, 0.4777], ["Si", 0.1667, 1.0, 0.4777], ["Si", 0.3333, 0.3333, 0.4777], ["Si", 0.5, 0.6667, 0.4777], ["Si", 0.5, 0.1667, 0.4777], ["Si", 0.6667, 0.5, 0.4777], ["Si", 0.8333, 0.8333, 0.4777], ["Si", 0.6667, 1.0, 0.4777], ["Si", 0.8333, 0.3333, 0.4777], ["Si", 0.0, 0.6667, 0.4777], ["Si", 0.0, 0.1667, 0.4777], ["C", 0.1667, 0.6667, 0.4642], ["C", 0.3333, 0.0, 0.4642], ["C", 0.1667, 0.1667, 0.4642], ["C", 0.3333, 0.5, 0.4642], ["C", 0.5, 0.8333, 0.4642], ["C", 0.5, 0.3333, 0.4642], ["C", 0.6667, 0.6667, 0.4642], ["C", 0.8333, 0.0, 0.4642], ["C", 0.6667, 0.1667, 0.4642], ["C", 0.8333, 0.5, 0.4642], ["C", 0.0, 0.8333, 0.4642], ["C", 0.0, 0.3333, 0.4642], ["Si", 0.1667, 0.6667, 0.4239], ["Si", 0.3333, 0.0, 0.4239], ["Si", 0.1667, 0.1667, 0.4239], ["Si", 0.3333, 0.5, 0.4239], ["Si", 0.5, 0.8333, 0.4239], ["Si", 0.5, 0.3333, 0.4239], ["Si", 0.6667, 0.6667, 0.4239], ["Si", 0.8333, 0.0, 0.4239], ["Si", 0.6667, 0.1667, 0.4239], ["Si", 0.8333, 0.5, 0.4239], ["Si", 0.0, 0.8333, 0.4239], ["Si", 0.0, 0.3333, 0.4239], ["C", 1.0, 0.5, 0.4106], ["C", 0.1667, 0.8333, 0.4106], ["C", 0.0, 0.0, 0.4106], ["C", 0.1667, 0.3333, 0.4106], ["C", 0.3333, 0.6667, 0.4106], ["C", 0.3333, 0.1667, 0.4106], ["C", 0.5, 0.5, 0.4106], ["C", 0.6667, 0.8333, 0.4106], ["C", 0.5, 1.0, 0.4106], ["C", 0.6667, 0.3333, 0.4106], ["C", 0.8333, 0.6667, 0.4106], ["C", 0.8333, 0.1667, 0.4106], ["Si", 1.0, 0.5, 0.3702], ["Si", 0.1667, 0.8333, 0.3702], ["Si", 0.0, 0.0, 0.3702], ["Si", 0.1667, 0.3333, 0.3702], ["Si", 0.3333, 0.6667, 0.3702], ["Si", 0.3333, 0.1667, 0.3702], ["Si", 0.5, 0.5, 0.3702], ["Si", 0.6667, 0.8333, 0.3702], ["Si", 0.5, 1.0, 0.3702], ["Si", 0.6667, 0.3333, 0.3702], ["Si", 0.8333, 0.6667, 0.3702], ["Si", 0.8333, 0.1667, 0.3702], ["C", 0.1667, 0.6667, 0.3567], ["C", 0.3333, 0.0, 0.3567], ["C", 0.1667, 0.1667, 0.3567], ["C", 0.3333, 0.5, 0.3567], ["C", 0.5, 0.8333, 0.3567], ["C", 0.5, 0.3333, 0.3567], ["C", 0.6667, 0.6667, 0.3567], ["C", 0.8333, 0.0, 0.3567], ["C", 0.6667, 0.1667, 0.3567], ["C", 0.8333, 0.5, 0.3567], ["C", 0.0, 0.8333, 0.3567], ["C", 0.0, 0.3333, 0.3567], ["H", 0.1667, 0.6667, 0.3339], ["H", 0.3333, 0.0, 0.3339], ["H", 0.1667, 0.1667, 0.3339], ["H", 0.3333, 0.5, 0.3339], ["H", 0.5, 0.8333, 0.3339], ["H", 0.5, 0.3333, 0.3339], ["H", 0.6667, 0.6667, 0.3339], ["H", 0.8333, 0.0, 0.3339], ["H", 0.6667, 0.1667, 0.3339], ["H", 0.8333, 0.5, 0.3339], ["H", 0.0, 0.8333, 0.3339], ["H", 0.0, 0.3333, 0.3339], ["Si", 0.0043, 0.5034, 0.9999], ["Si", 0.1628, 0.8334, 0.9999], ["Si", 0.9934, 0.9942, 0.0011], ["Si", 0.1653, 0.3291, 0.9984], ["Si", 0.3344, 0.6651, 0.0005], ["Si", 0.3313, 0.1649, 0.9997], ["Si", 0.5022, 0.5, 0.999], ["Si", 0.6654, 0.8326, 0.0009], ["Si", 0.5002, 1.0, 0.9996], ["Si", 0.6721, 0.3327, 0.0001], ["Si", 0.8325, 0.667, 0.9988], ["Si", 0.8335, 0.1641, 0.0001], ["C", 0.1686, 0.6685, 0.0133], ["C", 0.333, 0.9991, 0.0127], ["C", 0.1644, 0.164, 0.013], ["C", 0.333, 0.4968, 0.0124], ["C", 0.4991, 0.8333, 0.0135], ["C", 0.502, 0.3324, 0.0122], ["C", 0.6665, 0.6661, 0.0131], ["C", 0.8307, 0.9991, 0.0142], ["C", 0.6669, 0.1647, 0.0132], ["C", 0.8357, 0.5014, 0.0128], ["C", 0.9977, 0.8305, 0.0138], ["C", 0.0005, 0.3331, 0.0124], ["Si", 0.1668, 0.6671, 0.0537], ["Si", 0.3332, 0.9996, 0.0534], ["Si", 0.1662, 0.1664, 0.0535], ["Si", 0.3332, 0.499, 0.0532], ["Si", 0.4997, 0.8335, 0.0538], ["Si", 0.5004, 0.3333, 0.0532], ["Si", 0.6667, 0.6664, 0.0535], ["Si", 0.8327, 1.0, 0.0541], ["Si", 0.6664, 0.1659, 0.0537], ["Si", 0.8338, 0.5006, 0.0534], ["Si", 0.9994, 0.8323, 0.0538], ["Si", 0.0001, 0.3331, 0.0533], ["C", 0.1667, 0.5, 0.0671], ["C", 0.3333, 0.8333, 0.0671], ["C", 0.1667, 1.0, 0.0671], ["C", 0.3333, 0.3333, 0.0671], ["C", 0.5, 0.6667, 0.0671], ["C", 0.5, 0.1667, 0.0671], ["C", 0.6667, 0.5, 0.0671], ["C", 0.8333, 0.8333, 0.0671], ["C", 0.6667, 1.0, 0.0671], ["C", 0.8333, 0.3333, 0.0671], ["C", 0.0, 0.6667, 0.0671], ["C", 0.0, 0.1667, 0.0671], ["Si", 0.1667, 0.5, 0.1075], ["Si", 0.3333, 0.8333, 0.1075], ["Si", 0.1667, 1.0, 0.1075], ["Si", 0.3333, 0.3333, 0.1075], ["Si", 0.5, 0.6667, 0.1075], ["Si", 0.5, 0.1667, 0.1075], ["Si", 0.6667, 0.5, 0.1075], ["Si", 0.8333, 0.8333, 0.1075], ["Si", 0.6667, 1.0, 0.1075], ["Si", 0.8333, 0.3333, 0.1075], ["Si", 0.0, 0.6667, 0.1075], ["Si", 0.0, 0.1667, 0.1075], ["C", 0.1667, 0.6667, 0.121], ["C", 0.3333, 0.0, 0.121], ["C", 0.1667, 0.1667, 0.121], ["C", 0.3333, 0.5, 0.121], ["C", 0.5, 0.8333, 0.121], ["C", 0.5, 0.3333, 0.121], ["C", 0.6667, 0.6667, 0.121], ["C", 0.8333, 0.0, 0.121], ["C", 0.6667, 0.1667, 0.121], ["C", 0.8333, 0.5, 0.121], ["C", 0.0, 0.8333, 0.121], ["C", 0.0, 0.3333, 0.121], ["Si", 0.1667, 0.6667, 0.1613], ["Si", 0.3333, 0.0, 0.1613], ["Si", 0.1667, 0.1667, 0.1613], ["Si", 0.3333, 0.5, 0.1613], ["Si", 0.5, 0.8333, 0.1613], ["Si", 0.5, 0.3333, 0.1613], ["Si", 0.6667, 0.6667, 0.1613], ["Si", 0.8333, 0.0, 0.1613], ["Si", 0.6667, 0.1667, 0.1613], ["Si", 0.8333, 0.5, 0.1613], ["Si", 0.0, 0.8333, 0.1613], ["Si", 0.0, 0.3333, 0.1613], ["C", 1.0, 0.5, 0.1746], ["C", 0.1667, 0.8333, 0.1746], ["C", 0.0, 0.0, 0.1746], ["C", 0.1667, 0.3333, 0.1746], ["C", 0.3333, 0.6667, 0.1746], ["C", 0.3333, 0.1667, 0.1746], ["C", 0.5, 0.5, 0.1746], ["C", 0.6667, 0.8333, 0.1746], ["C", 0.5, 1.0, 0.1746], ["C", 0.6667, 0.3333, 0.1746], ["C", 0.8333, 0.6667, 0.1746], ["C", 0.8333, 0.1667, 0.1746], ["Si", 1.0, 0.5, 0.2151], ["Si", 0.1667, 0.8333, 0.2151], ["Si", 0.0, 0.0, 0.2151], ["Si", 0.1667, 0.3333, 0.2151], ["Si", 0.3333, 0.6667, 0.2151], ["Si", 0.3333, 0.1667, 0.2151], ["Si", 0.5, 0.5, 0.2151], ["Si", 0.6667, 0.8333, 0.2151], ["Si", 0.5, 1.0, 0.2151], ["Si", 0.6667, 0.3333, 0.2151], ["Si", 0.8333, 0.6667, 0.2151], ["Si", 0.8333, 0.1667, 0.2151], ["C", 0.1667, 0.6667, 0.2286], ["C", 0.3333, 0.0, 0.2286], ["C", 0.1667, 0.1667, 0.2286], ["C", 0.3333, 0.5, 0.2286], ["C", 0.5, 0.8333, 0.2286], ["C", 0.5, 0.3333, 0.2286], ["C", 0.6667, 0.6667, 0.2286], ["C", 0.8333, 0.0, 0.2286], ["C", 0.6667, 0.1667, 0.2286], ["C", 0.8333, 0.5, 0.2286], ["C", 0.0, 0.8333, 0.2286], ["C", 0.0, 0.3333, 0.2286], ["H", 0.1667, 0.6667, 0.2514], ["H", 0.3333, 0.0, 0.2514], ["H", 0.1667, 0.1667, 0.2514], ["H", 0.3333, 0.5, 0.2514], ["H", 0.5, 0.8333, 0.2514], ["H", 0.5, 0.3333, 0.2514], ["H", 0.6667, 0.6667, 0.2514], ["H", 0.8333, 0.0, 0.2514], ["H", 0.6667, 0.1667, 0.2514], ["H", 0.8333, 0.5, 0.2514], ["H", 0.0, 0.8333, 0.2514], ["H", 0.0, 0.3333, 0.2514], ["O", 0.0784, 0.1871, 0.8845], ["O", 0.386, 0.3369, 0.8475], ["O", 0.4429, 0.8136, 0.674], ["O", 0.496, 0.5721, 0.682], ["O", 0.8119, 0.9441, 0.6822], ["O", 0.5042, 0.8796, 0.8487], ["O", 0.6876, 0.3295, 0.9648], ["O", 0.6326, 0.2167, 0.8817], ["Zn", 0.3221, 0.8545, 0.8251], ["Zn", 0.6578, 0.854, 0.8683], ["O", 0.1215, 0.0847, 0.8052], ["La", 0.4987, 0.5284, 0.7602], ["Zn", 0.7439, 0.7578, 0.8184], ["O", 0.2059, 0.8527, 0.7298], ["O", 0.3321, 0.1656, 0.6205], ["La", 0.0519, 0.9824, 0.8581], ["La", 0.9847, 0.6686, 0.9274], ["O", 0.1191, 0.5896, 0.6811], ["La", 0.5145, 0.3169, 0.9342], ["O", 0.2537, 0.6656, 0.8103], ["O", 0.9708, 0.9778, 0.967], ["La", 0.2674, 0.5277, 0.6542], ["O", 0.842, 0.2332, 0.693], ["O", 0.0696, 0.2403, 0.7457], ["Zn", 0.1571, 0.9955, 0.6345], ["La", 0.4516, 0.3314, 0.6573], ["O", 0.1437, 0.0287, 0.6755], ["La", 0.2575, 0.8667, 0.6822], ["O", 0.7163, 0.4961, 0.7495], ["La", 0.9012, 0.5383, 0.654], ["La", 0.3985, 0.5846, 0.8316], ["O", 0.4022, 0.47, 0.9071], ["La", 0.617, 0.2748, 0.7259], ["O", 0.272, 0.9757, 0.8466], ["O", 0.883, 0.7395, 0.7938], ["La", 0.6571, 0.6865, 0.93], ["O", 0.3275, 0.1648, 0.9647], ["La", 0.6678, 0.0271, 0.8072], ["La", 0.8482, 0.2062, 0.8781], ["O", 0.5587, 0.8638, 0.7363], ["La", 0.2075, 0.1562, 0.7223], ["O", 0.338, 0.6779, 0.6173], ["O", 0.8302, 0.1601, 0.9644], ["La", 0.9462, 0.7025, 0.7395], ["O", 0.5653, 0.7091, 0.7967], ["Zn", 0.8596, 0.3358, 0.9466], ["La", 0.319, 0.7676, 0.7621], ["La", 0.6509, 0.1612, 0.6562], ["O", 0.4447, 0.1192, 0.6876], ["O", 0.0144, 0.5114, 0.9645], ["La", 0.062, 0.2604, 0.7943], ["O", 0.6628, 0.8405, 0.6195], ["O", 0.0386, 0.5581, 0.7573], ["O", 0.8452, 0.0296, 0.7805], ["O", 0.256, 0.754, 0.9117], ["O", 0.3247, 0.409, 0.7944], ["O", 0.7539, 0.231, 0.7609], ["La", 0.9858, 0.1557, 0.6547], ["O", 0.512, 0.5027, 0.9638], ["O", 0.6256, 0.3659, 0.8152], ["O", 0.7258, 0.5323, 0.9093], ["O", 0.5012, 0.0075, 0.6198], ["Zn", 0.4764, 0.7152, 0.7066], ["Zn", 0.4955, 0.8403, 0.6349], ["O", 0.9987, 0.8693, 0.9023], ["La", 0.6218, 0.4299, 0.8633], ["O", 0.0227, 0.4948, 0.6204], ["O", 0.8229, 0.9551, 0.8417], ["O", 0.829, 0.6679, 0.9636], ["Zn", 0.3254, 0.8324, 0.9491], ["La", 0.2154, 0.4994, 0.9293], ["Zn", 0.6725, 0.9961, 0.9449], ["O", 0.1811, 0.3132, 0.6867], ["O", 0.5005, 0.5085, 0.6222], ["La", 0.3791, 0.1913, 0.8052], ["O", 0.1622, 0.3224, 0.9631], ["La", 0.0746, 0.4269, 0.7198], ["O", 0.6599, 0.8328, 0.9658], ["Zn", 0.9622, 0.9376, 0.7818], ["O", 0.8309, 0.6639, 0.6214], ["O", 0.4139, 0.2668, 0.7503], ["Zn", 0.959, 0.9026, 0.6937], ["Zn", 0.2912, 0.2969, 0.8835], ["O", 0.1686, 0.3275, 0.6214], ["O", 0.9082, 0.7088, 0.688], ["O", 0.6637, 0.3328, 0.6223], ["La", 0.4164, 0.9845, 0.8857], ["O", 0.6726, 0.3899, 0.6788], ["O", 0.8707, 0.2641, 0.8246], ["La", 0.7946, 0.0415, 0.731], ["O", 0.4335, 0.989, 0.7926], ["O", 0.1643, 0.829, 0.6224], ["La", 0.1196, 0.0856, 0.9333], ["O", 0.6836, 0.9629, 0.904], ["O", 0.3292, 0.5765, 0.7352], ["La", 0.833, 0.4322, 0.7908], ["O", 0.6347, 0.6641, 0.8557], ["O", 0.3319, 0.147, 0.9023], ["O", 0.9756, 0.9428, 0.7361], ["O", 0.827, 0.168, 0.6214], ["O", 0.9592, 0.3963, 0.91], ["O", 0.5019, 0.998, 0.9633], ["La", 0.7021, 0.7192, 0.6554], ["O", 0.3362, 0.6668, 0.9652], ["O", 0.9897, 0.9974, 0.6199], ["O", 0.1562, 0.8338, 0.9645]]}, "definitions": "The barrier for holes is the channel's valence edge less the insulator's, and that for electrons is the insulator's conduction edge less the channel's. By our own rule, the glass's valence edge passes over one filled level for every 20 anions, which in oxides usually puts it 0.2 to 0.7 eV under the highest, and with nitrogen can put it further. Its conduction edge passes over up to as many empty levels that are spread over fewer than ten atoms.", "run_times": ["r²SCAN and HSE06 on the channel's crystal (8 atoms): 8 s on 16 vCPUs (Intel Xeon).", "melt, quench and vibrations of the glass with PET-MAD, 6 runs (101 atoms): 1,737 to 2,288 s each on 4 vCPUs (AMD EPYC).", "r²SCAN relaxation of the glass in the DFT code, 6 runs (101 atoms): 233 to 1,755 s each on 16 vCPUs (AMD EPYC, Intel Xeon).", "levels of the glass in the DFT code, once with HSE06 and twice with dielectric-dependent PBE0, 6 runs (101 atoms): 475 to 883 s each on 16 vCPUs (AMD EPYC, Intel Xeon).", "melt and quench of the insulator on the channel with PET-MAD, 10 runs (274 atoms): 927 to 1,659 s each on 16 vCPUs (AMD EPYC, Intel Xeon).", "r²SCAN relaxation of the stack in the DFT code, 10 runs (370 atoms): 252 to 1,407 s each on 16 vCPUs (AMD EPYC, Intel Xeon)."]}